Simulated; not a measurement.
{"formula": "C14H8N2O6U", "space_group": "P-1", "property": "refractive index and optical absorption", "method": {"name": "r²SCAN+rVV10 by independent particles, moved to HSE06's gap, without excitons, local fields, phonons or spin–orbit coupling", "program": "dft", "known_error": "In our tests on 54 crystals with direct gaps over 1.2 eV, it missed the refractive index measured below the gap by 3% on average, while Abbe numbers were about a quarter too high, and absorption near the edge was often only half the measured."}, "notes": ["Local fields would lower the index and the absorption most for light polarised perpendicular to its layers. In our tests on four layered semiconductors, that index less the one within the layers was 0.2 to 0.6 too high, so a large birefringence may be half the real one, and a small one many times too small or of the wrong sign. With an empty 5f shell, the real absorption can begin far under HSE06's gap. UO₃'s begins about 1 eV under it (Wei et al., Chem. Sci. 16, 6744, 2025), and uranyl salts absorb from 2.5 eV (Skrodzki et al., Sci. Rep. 8, 11629, 2018), though our HSE06 gives UO₂F₂ a gap of 5.0 eV. If p, d or f levels of uranium form a band edge, spin–orbit coupling mixes them, which can brighten a weak or forbidden transition, though not one that parity forbids, and can shrink the spread between polarisations. r²SCAN+rVV10 misplaces the f levels of uranium, so the transitions from or to them are unreliable.", "The onsets share the error of HSE06's gap. In our three tests on gaps that end in an empty f level, HSE06 without spin–orbit coupling lay 0 to 1.1 eV above the measured optical gap.", "Coordinates of k are in the reciprocal axes of the conventional cell.", "The remaining notes are on the crystal's structure and ground state.", "The gap in r²SCAN+rVV10 is typically 20 to 30% too narrow, by our tests.", "With spin–orbit coupling a gap in r²SCAN+rVV10 is usually too narrow, so it needn't be nearer the real one than the gap without."], "values": {"refractive_index_at_long_wavelengths": 1.92, "electronic_permittivity": 3.76, "refractive_index_at_589_nm": 2.02, "refractive_index_at_589_nm_by_polarisation": {"at 56° from a": 1.6, "at 46° from a": 1.99, "at 47° from b": 2.48}, "birefringence_at_long_wavelengths": 0.68, "birefringence_at_589_nm": 0.882, "abbe_number": 9.5, "onset_of_direct_absorption_at_1_per_μm_eV": 2.82, "onset_above_band_gap_eV": 0.15, "onset_of_direct_absorption_at_10_per_μm_eV": 3.36, "direct_absorption_at_589_nm_per_μm": 0, "efficiency_of_an_ideal_solar_cell_0.5_μm_thick_by_direct_absorption_percent": 5.2}, "structure": {"cell": {"a": 5.005, "b": 5.54, "c": 12.933, "alpha": 96.21, "beta": 92.63, "gamma": 109.87}, "sites": [["N", "2i", 0.4147, 0.061, 0.4974], ["H", "2i", 0.1331, 0.3634, 0.5091], ["H", "2i", 0.1017, 0.658, 0.667], ["H", "2i", 0.3228, 0.9122, 0.3089], ["H", "2i", 0.3534, 0.623, 0.153], ["U", "1a", 0, 0, 0], ["C", "2i", 0.2265, 0.5328, 0.671], ["C", "2i", 0.2431, 0.3708, 0.5842], ["C", "2i", 0.3618, 0.7075, 0.8594], ["C", "2i", 0.3751, 0.5363, 0.7655], ["C", "2i", 0.408, 0.2128, 0.5911], ["C", "2i", 0.4469, 0.7867, 0.3135], ["C", "2i", 0.4635, 0.6247, 0.2271], ["O", "2i", 0.0208, 0.764, 0.0796], ["O", "2i", 0.1716, 0.8099, 0.8603], ["O", "2i", 0.4555, 0.2528, 0.0632]], "relaxed_in": "r²SCAN+rVV10", "starting_structure": "a measured one from the Crystallography Open Database"}, "ground_state": {"method": "r²SCAN+rVV10", "program": "dft", "energy_above_hull_meV_per_atom": 260, "magnetic_order": "none"}, "notes_on_the_results": {"notes": ["Every transition is moved up by 1.36 eV, which makes the least direct gap 2.79 eV, as in HSE06. The band gap in HSE06 is 2.67 eV, and without phonons nothing is absorbed between the two.", "The transition across r²SCAN+rVV10's least direct gap, at a point near k = (0.29, 0.28, −0.28), is forbidden or nearly so: its Kane energy 2|p|²/m is under 0.01 eV. No transition at that point up to 3.0 eV higher has a mean Kane energy of 1 eV.", "Some polarisation reaches 1 per μm at 2.79 eV, and at 3.45 eV all of them do, a spread of 0.66 eV. The first polarisation lies at 24° from b and the last at 42° from a, 88° apart. In between, the strongest absorption falls back to 0.66 per μm, at 3.16 eV.", "Up to 10 eV, the mean ε₂, smoothed, has 5 peaks, of which the lowest in energy and the most prominent are 4.7 at 3.6 eV, 5.3 at 4.1 eV, 3.0 at 6.6 eV and 2.1 at 9.1 eV.", "The mean indices, the absorption, its onsets and the efficiency are from n and k averaged over the three principal polarisations, whose permittivities are the eigenvalues of the complex tensor. The electronic permittivity is the mean of those eigenvalues in the static limit, and so needn't be the mean index squared.", "Sunlight (AM1.5G) offers 4.3 mA/cm² above the band gap of 2.67 eV, of which a film 500 nm thick on a mirror, with no reflection at its front, absorbs 2.4 by direct transitions. With only the radiative loss of a perfect absorber with that gap, a film's efficiency would be 5.2%.", "The remaining notes are on the crystal's structure and ground state.", "Its volume ends 6% smaller than in the measured structure from which it began. The calculation leaves out thermal and zero-point expansion."]}, "run_times": {"this_property": ["HSE06 single point with band energies (31 atoms, 50 k-points, bands at 9 k-points): 3.7 min on 32 vCPUs (AMD EPYC).", "r²SCAN+rVV10 single point with independent-particle optics, 2 runs (31 atoms, 50 k-points): 28 s (1 k-point for the optics, 50 empty bands) and 5.5 min (91 empty bands) on 16 vCPUs (AMD EPYC).", "Together these used 3.6 vCPU-hours."]}}